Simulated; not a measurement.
{"material": "amorphous Al₅₃La₂₄Zr₁₇Si₆ oxide", "family": "amorphous high-κ oxides", "design": {"base": "Al", "second": "La", "second_percent": 24, "third": "Si", "third_percent": 6, "fourth": "Zr", "fourth_percent": 17, "nitrogen": 0}, "nominal_atomic_percent": {"Al": 20.27, "La": 9.18, "O": 61.76, "Si": 2.29, "Zr": 6.5}, "method": "One cell of this glass, which learned potentials quenched from the melt and DFT then relaxed. One cell's values scatter about the glass's. Springs kept the hot anions from pairing. So fast a quench leaves more disorder than a real glass has, and the composition may really crystallise or unmix. VASP then calculated the cells in r²SCAN+rVV10 at one k-point, without spin. A cell counts as relaxed if no force is over 0.15 eV/Å. A learned potential proposes how the ions follow a strain or a field, and directions in which it slides are pinned. That can leave one cell's modulus a fifth too high. The moduli are Voigt's averages, an upper bound. Neighbours are counted within 1.32 times the cation's usual distance to its three nearest anions, and their means are over the cations. The mean bond length averages each kind of bond's median. The formation energy is from the elements' crystals and molecules, whose runs had their own cutoff and k-meshes, with no correction. The electrons' responses are plain r²SCAN's. The spectrum is of independent electrons on a finer mesh, with the empty bands raised by HSE06's shift. Tauc's line is fitted where α is 30,000 to 200,000 per cm, and no gap is given where it ends well below the cells' lowest transitions. The index is at 633 nm, from ε∞ in a finite field, with that spectrum's dispersion.", "check_against_measurements": {"summary": "Against measurements on dense films and bulk glasses of oxides and oxynitrides, this method's mean error, and its root-mean-square error in a change, were: density 1% low and 5% (45 cases); Young's modulus 18% low and 21% (29 cases); index 1% high and 3% (34 cases); dielectric constant κ 3% low and 37% (76 cases); Tauc gap 13% low and 23% (31 cases, and 1 with no value). Over amorphous materials of all sorts, they were 1% high and 2% for 50 bond lengths, and 1% high and 13% for 53 coordination numbers. No formation energy or thermal conductivity was compared.", "properties": {"density": {"bar": "met", "least_change_taken_as_resolved": "12%"}, "Young's modulus": {"bar": "missed, with an error in a change of 21% (23% among films), against a bar of 11% and 64% for predicting no change", "least_change_taken_as_resolved": "26%"}, "refractive index": {"bar": "missed, with an error in a change of 4.1% among films, against a bar of 3.5% and 19% for predicting no change", "least_change_taken_as_resolved": "7%"}, "dielectric constant κ": {"bar": "missed, with an error in a change of 37% (45% among films), against a bar of 15% and 90% for predicting no change", "least_change_taken_as_resolved": "57%"}, "Tauc gap": {"bar": "missed, with an error in a change of 23%, against a bar of 9% and 39% for predicting no change", "least_change_taken_as_resolved": "26%"}, "mean bond length": {"bar": "missed, with an error in a change of 2.7% among films, against a bar of 2% and 22% for predicting no change", "least_change_taken_as_resolved": "4%"}, "mean coordination number": {"bar": "missed, with an error in a change of 13% (15% among films), against a bar of 10% and 69% for predicting no change", "least_change_taken_as_resolved": "17%"}}}, "atoms_in_the_cell": {"Al": 21, "La": 9, "O": 63, "Si": 2, "Zr": 7}, "density_g_per_cm3": 4.49, "youngs_modulus_gpa": 131.752, "mean_coordination": 5.385, "mean_bond_length_angstrom": 2.098, "formation_energy_ev_per_atom": -3.452, "bulk_modulus_gpa": 104.973, "shear_modulus_gpa": 51.034, "failures": [], "structure_from_the_learned_potential": {"cubic_cell_side_angstrom": 10.917, "positions_angstrom": {"Al": [[3.351, 1.533, 7.814], [2.906, 9.803, 7.965], [6.566, 8.14, 10.902], [7.749, 7.13, 8.297], [5.644, 3.051, 8.71], [0.392, 8.242, 7.307], [2.634, 4.263, 7.083], [7.333, 1.398, 1.789], [0.944, 3.028, 4.711], [7.557, 3.184, 6.28], [8.597, 9.026, 5.638], [9.306, 3.082, 3.142], [7.52, 7.524, 2.939], [2.281, 0.508, 10.324], [0.83, 6.09, 1.498], [4.913, 2.852, 5.421], [9.543, 10.821, 3.4], [3.029, 7.025, 6.705], [3.447, 7.086, 0.576], [4.737, 6.049, 9.223], [9.069, 5.458, 1.324]], "La": [[6.261, 9.978, 7.845], [2.588, 10.731, 4.933], [9.632, 9.625, 10.394], [10.557, 0.671, 7.103], [0.466, 5.898, 9.396], [5.957, 4.793, 2.022], [10.778, 2.297, 0.554], [5.969, 6.018, 5.922], [9.865, 6.06, 4.819]], "O": [[2.118, 2.127, 0.183], [2.109, 3.139, 3.325], [1.109, 1.55, 5.584], [7.334, 3.552, 9.163], [3.083, 6.159, 9.99], [1.846, 4.027, 8.622], [3.475, 2.77, 6.574], [7.1, 10.195, 5.635], [3.844, 8.387, 7.381], [4.72, 4.304, 4.354], [10.37, 9.674, 2.317], [10.033, 1.51, 2.805], [1.372, 6.784, 7.194], [10.03, 8.0, 6.209], [2.024, 0.643, 8.561], [9.687, 10.452, 5.118], [3.505, 6.763, 4.979], [3.797, 0.411, 0.487], [2.196, 0.322, 2.65], [9.769, 3.857, 9.957], [7.759, 5.219, 0.173], [7.929, 4.81, 5.653], [7.625, 3.004, 2.538], [8.159, 1.231, 0.275], [7.806, 0.129, 2.983], [5.625, 1.184, 2.196], [3.247, 9.654, 9.73], [10.249, 1.053, 9.482], [10.193, 3.597, 4.566], [1.431, 9.614, 6.946], [7.549, 7.968, 6.783], [5.927, 7.018, 3.551], [4.996, 4.406, 9.787], [2.215, 8.758, 3.649], [4.092, 3.553, 1.38], [5.79, 9.691, 10.476], [6.599, 2.134, 5.146], [5.88, 3.61, 6.955], [8.449, 10.568, 8.408], [8.535, 8.047, 4.185], [1.418, 4.755, 0.481], [8.775, 2.297, 7.18], [1.717, 7.564, 0.984], [4.76, 9.741, 4.112], [0.994, 10.511, 0.183], [3.825, 5.575, 7.374], [4.028, 2.331, 9.174], [4.004, 0.064, 7.089], [9.993, 4.101, 1.887], [3.914, 8.8, 1.272], [0.969, 5.913, 3.238], [10.244, 6.548, 0.688], [6.314, 1.33, 8.547], [1.734, 4.474, 5.552], [5.23, 6.971, 10.834], [8.846, 5.806, 8.644], [10.797, 8.258, 8.983], [6.139, 6.449, 8.272], [3.695, 6.218, 2.195], [8.196, 5.886, 2.763], [4.246, 1.502, 4.317], [7.763, 8.213, 9.636], [7.434, 8.313, 1.435]], "Si": [[8.386, 4.635, 9.689], [4.293, 9.865, 0.062]], "Zr": [[3.621, 1.745, 2.218], [4.097, 8.033, 3.405], [8.266, 1.595, 9.133], [3.05, 3.854, 10.398], [2.77, 5.029, 3.734], [1.344, 9.475, 1.91], [6.172, 0.334, 4.226]]}}, "structure_relaxed_by_dft": {"cubic_cell_side_angstrom": 10.918, "positions_angstrom": {"Al": [[3.359, 1.529, 7.819], [2.908, 9.801, 7.973], [6.571, 8.137, 10.894], [7.749, 7.134, 8.279], [5.644, 3.052, 8.714], [0.392, 8.239, 7.314], [2.639, 4.26, 7.08], [7.329, 1.391, 1.788], [0.941, 3.033, 4.713], [7.563, 3.19, 6.283], [8.582, 9.034, 5.64], [9.306, 3.089, 3.14], [7.526, 7.53, 2.935], [2.284, 0.501, 10.325], [0.84, 6.093, 1.5], [4.917, 2.853, 5.423], [9.534, 10.823, 3.395], [3.024, 7.028, 6.704], [3.454, 7.089, 0.571], [4.725, 6.058, 9.205], [9.077, 5.468, 1.322]], "La": [[6.257, 9.97, 7.846], [2.581, 10.741, 4.942], [9.632, 9.614, 10.411], [10.55, 0.666, 7.107], [0.476, 5.895, 9.403], [5.975, 4.795, 2.03], [10.784, 2.299, 0.555], [5.959, 6.023, 5.921], [9.867, 6.071, 4.834]], "O": [[2.124, 2.119, 0.19], [2.1, 3.131, 3.325], [1.113, 1.562, 5.602], [7.331, 3.542, 9.183], [3.075, 6.166, 9.984], [1.857, 4.018, 8.623], [3.493, 2.771, 6.587], [7.107, 10.216, 5.643], [3.845, 8.375, 7.41], [4.721, 4.304, 4.356], [10.353, 9.681, 2.3], [10.032, 1.512, 2.809], [1.362, 6.775, 7.18], [10.008, 8.017, 6.24], [2.033, 0.63, 8.562], [9.688, 10.452, 5.112], [3.509, 6.769, 4.983], [3.797, 0.41, 0.497], [2.187, 0.318, 2.656], [9.772, 3.871, 9.966], [7.764, 5.24, 0.169], [7.926, 4.818, 5.652], [7.625, 3.003, 2.527], [8.164, 1.217, 0.275], [7.799, 0.125, 2.987], [5.622, 1.18, 2.193], [3.254, 9.656, 9.74], [10.25, 1.056, 9.482], [10.195, 3.609, 4.564], [1.436, 9.606, 6.946], [7.52, 7.971, 6.766], [5.929, 7.014, 3.527], [4.984, 4.413, 9.768], [2.208, 8.764, 3.655], [4.089, 3.565, 1.394], [5.798, 9.696, 10.483], [6.603, 2.133, 5.158], [5.888, 3.616, 6.96], [8.467, 10.57, 8.389], [8.531, 8.051, 4.191], [1.42, 4.757, 0.48], [8.786, 2.313, 7.188], [1.728, 7.569, 0.984], [4.762, 9.729, 4.129], [0.995, 10.504, 0.183], [3.822, 5.58, 7.376], [4.036, 2.313, 9.19], [4.011, 0.057, 7.092], [9.993, 4.104, 1.882], [3.921, 8.801, 1.28], [0.978, 5.909, 3.236], [10.255, 6.56, 0.69], [6.313, 1.329, 8.541], [1.747, 4.466, 5.547], [5.225, 6.98, 10.822], [8.844, 5.808, 8.63], [10.814, 8.269, 8.992], [6.14, 6.448, 8.272], [3.694, 6.217, 2.186], [8.21, 5.892, 2.768], [4.25, 1.506, 4.32], [7.755, 8.222, 9.617], [7.448, 8.308, 1.422]], "Si": [[8.383, 4.642, 9.686], [4.301, 9.868, 0.071]], "Zr": [[3.614, 1.746, 2.216], [4.094, 8.032, 3.404], [8.263, 1.588, 9.135], [3.06, 3.849, 10.403], [2.783, 5.019, 3.719], [1.337, 9.478, 1.918], [6.161, 0.336, 4.227]]}}, "run_times": ["melt and quench on the learned potential PET-MAD-S 1.6 (with VASP's single points, to correct its pressure), 6 runs (97 to 102 atoms): 4,045 to 5,597 s each on 4 vCPUs (AMD EPYC).", "r²SCAN+rVV10 relaxation in VASP, 6 runs (97 to 102 atoms): 244 to 620 s each on 16 vCPUs (AMD EPYC, Intel Xeon).", "r²SCAN response to a field in VASP, 4 runs (97 to 102 atoms): 1,437 to 2,165 s each on 16 vCPUs (AMD EPYC, Intel Xeon).", "r²SCAN+rVV10 force constants in VASP, 4 runs (97 to 102 atoms): 767 to 1,115 s each on 16 vCPUs (AMD EPYC).", "r²SCAN+rVV10 elastic constants in VASP, 6 runs (97 to 102 atoms): 707 to 2,250 s each on 16 vCPUs (AMD EPYC, Intel Xeon).", "HSE06 levels in VASP, 4 runs (97 to 102 atoms): 121 to 238 s each on 16 vCPUs (AMD EPYC).", "r²SCAN optical spectrum in VASP, 4 runs (97 to 102 atoms): 516 to 1,656 s each on 16 vCPUs (AMD EPYC, Intel Xeon)."]}